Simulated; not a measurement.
{"formula": "Ni2PtZn2", "space_group": "C2/m", "property": "plasma frequency and Fermi velocity", "method": {"name": "r²SCAN", "program": "The DFT code and BoltzTraP2 26.3.1", "known_error": "In our tests on 28 metals, its plasma frequencies missed the measured ones by 13% in the median and were mostly too high, most of all in the magnets Fe and FeSn, at 1.7 and 2.6 times the measured."}, "notes": ["BoltzTraP2 interpolated the bands from 2461 irreducible k-points. The sums over the Fermi surface are at 300 K, without spin–orbit coupling. The plasma frequency is Drude's, unscreened. All electrons are taken to have one mean free path λ, which isn't calculated. Correlations that make electrons heavier are left out."], "structure": {"cell": {"a": 8.105, "b": 3.73, "c": 5.765, "beta": 134.21}, "sites": [["Ni", "4i", 0.1946, 0, 0.5955], ["Pt", "2a", 0, 0, 0], ["Zn", "4i", 0.4115, 0, 0.2129]], "relaxed_in": "r²SCAN", "starting_structure": "a calculated one from the Alexandria database"}, "values": {"plasma_frequency_eV": 4.76, "rms_fermi_velocity_1e5_m_per_s": 4.08, "resistivity_times_mean_free_path_1e-16_ohm_m2": 10.1, "lowest_plasma_frequency_eV": 4.55, "highest_plasma_frequency_eV": 5.15, "resistivity_times_mean_free_path_along_best_axis_1e-16_ohm_m2": 9.39, "resistivity_times_mean_free_path_along_worst_axis_1e-16_ohm_m2": 10.7}, "ground_state": {"method": "r²SCAN", "program": "dft", "energy_above_hull_meV_per_atom": 98, "magnetic_order": "none"}, "notes_on_the_results": {"notes": ["The plasma frequency is 5.15 eV at 8° from a, 4.56 along b and 4.55 at 8° from the normal to the ab plane, with a root mean square of 4.76. On their own k-mesh, these sums have 0.65 states per eV and atom at the Fermi level.", "The resistivity times λ is 9.39 × 10⁻¹⁶ Ω m² at 19° from the normal to the bc plane, 10.3 at 19° from c and 10.7 along b, with a harmonic mean of 10.1."]}, "run_times": {"this_property": ["r²SCAN single point with band energies, 3 runs (5 atoms, 768 k-points): from 12 s (bands at 328 k-points) to 26 s (bands at 320 k-points) on 4 vCPUs, summing to 62 s.", "r²SCAN single point with band energies, 3 runs (5 atoms, 768 k-points): from 4 s (bands at 814 k-points) to 6 s (bands at 1,230 k-points) on 16 vCPUs (AMD EPYC), summing to 16 s.", "BoltzTraP2, band interpolation and Boltzmann transport, 3 runs (5 atoms, 6 bands): from 13 s (328 irreducible k-points) to 32 s (2,461 irreducible k-points) on 4 vCPUs (Intel Xeon), summing to 58 s.", "Together these used 12 vCPU-minutes."]}}